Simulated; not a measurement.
{"formula": "CsHoCdTe3", "space_group": "Cmcm", "property": "point defect", "of": {"defect": "Mn on Ho's site"}, "method": {"name": "DD-RSH-CAM supercell at one k-point, with the atoms held where r²SCAN+rVV10 left them after a search in PBEsol, and corrected for its size", "program": "VASP 6.6.1, with our DFT code for the band gap and the permittivities, and pydefect 0.10.1 for the correction", "known_error": "Only four levels of V to Ni in semiconductors were checked, which were 0.5 eV from measured ones on average and up to 1.2."}, "notes": ["Charges from +4 to −2 were calculated, in a supercell of 48 atoms whose images lie 10.7 Å apart. There, at one mean-value k-point, away from Γ, VASP relaxed 42 defect structures with PBEsol, and then, with r²SCAN+rVV10, the best at each charge that the defect held. A relaxation stops, often at its first step in the second functional, once it is predicted to gain under 4 meV more in the first or 8 meV in the second, and that gain is counted. One that runs out of steps may have up to 50 meV left. The size correction (after Kumagai and Oba) uses a static permittivity of 7.3 to 14.3 by axis.", "Where Mn has a partly filled d or f shell, its levels are less sure, since its structures and spins come from semilocal functionals, and a hybrid too can misplace such a shell.", "Only the nearest neighbours are listed, so longer bonds may be left out.", "The remaining notes are on the crystal's structure and ground state.", "Ho is calculated as trivalent, with its 4f electrons held in the core, so their moment and levels are left out. Its PAW file is pslibrary's, regenerated with an added f projector that was set by agreement with VASP.", "The gap in r²SCAN+rVV10 is typically 20 to 30% too narrow, by our tests.", "With spin–orbit coupling a gap in r²SCAN+rVV10 is usually too narrow, so it needn't be nearer the real one than the gap without.", "The ground state's values with spin–orbit coupling are our DFT code's without it, plus the changes that VASP finds in r²SCAN, since our DFT code can't add it with our PAW files that hold 4f electrons in the core."], "caution": "Some of these results are doubtful; see the notes after them.", "values": {"host_band_gap_eV": 2.55, "stable_charges": [0, -1], "transition_levels": [{"charges": "0/-1", "above_valence_band_eV": 0.32, "below_conduction_band_eV": 2.22}]}, "structure": {"cell": {"a": 4.476, "b": 16.729, "c": 11.731}, "sites": [["Cs", "4c", 0, 0.2512, 0.25], ["Ho", "4a", 0, 0, 0], ["Cd", "4c", 0, 0.5414, 0.25], ["Te", "4c", 0, 0.936, 0.25], ["Te", "8f", 0, 0.3758, 0.5442]], "relaxed_in": "r²SCAN+rVV10", "starting_structure": "a measured one from the Crystallography Open Database"}, "ground_state": {"method": "r²SCAN+rVV10", "program": "our DFT code", "energy_above_hull_meV_per_atom": 0, "magnetic_order_without_4f_moments": "none"}, "notes_on_the_results": {"notes": ["VASP then ran DD-RSH-CAM on six of the defect's structures and on the perfect cell, with the atoms held. Those are the states that were stable in r²SCAN or might become so, with any other spin that lay lowest in PBEsol but that neither of the two could hold, and the hybrid hasn't tested any other charge. The valence-band top is the perfect cell's highest level, moved by r²SCAN's step from its k-point to the true top, and the gap of 2.5 eV is DD-RSH-CAM's by our DFT code. These values leave out spin–orbit coupling, which narrows the ground state's gap by 0.25 eV. The 4f electrons of Ho are held in the core, so any band edge, level or trapping that they would bring is left out. DD-RSH-CAM's share of exact exchange falls from 100% at short range to 16% at long range, which is the inverse of the crystal's electronic permittivity, and is half way between at 0.4 Å.", "As the Fermi level rises through the gap, the defect's charge goes from 0 to −1. (0/−1) lies 0.32 eV above the valence-band top and 2.22 eV below the conduction-band bottom. No positive state was found to be stable in the gap (though the crossing (+1/0) lies only 0.32 eV inside the valence band).", "Counting from the valence-band top, the study from r²SCAN+rVV10's energies, in HSE06's gap of 2.2 eV, has (0/−1) at 0.58 eV. That puts (0/−1) 1.61 eV below HSE06's conduction-band bottom.", "At a charge of 0, with four unpaired electrons and 86% of the atoms' spin on one Mn, it has 6 Te at 2.81 to 3.22 Å and 4 Cd at 3.73 Å, where Ho had 6 Te at 3.11 Å and 4 Cd at 3.75 Å. At a charge of −1, with five unpaired electrons and 99% of the atoms' spin on one Mn, it has 6 Te at 2.98 to 3.15 Å and 4 Cd at 3.72 Å, where Ho had 6 Te at 3.11 Å and 4 Cd at 3.75 Å.", "In DD-RSH-CAM some of the charge is in a band at a charge of +4, +2 and −2, so those are left out.", "At a charge of +1, DD-RSH-CAM leaves a force of 0.7 eV/Å, net of any in the perfect cell, on an atom of a localised state that misses being stable by 0.32 eV, so that state might gain up to some tenths of an eV by relaxing.", "The remaining notes are on the crystal's structure and ground state.", "The ground state's band edges weren't searched for again with spin–orbit coupling, so its gap with that may be too wide."]}, "run_times": {"this_property": ["Our DFT code, r²SCAN DFPT permittivity and Born charges with their ground state (12 atoms, 48 k-points, 256-point k-mesh for the field's response in a reduced basis): 4.9 min on 16 vCPUs (AMD EPYC).", "Our DFT code, RPA@r²SCAN dielectric matrix at one q-point with its ground state (12 atoms, 3 k-points, 1,832 empty bands, 150 eV screening cutoff): 94 s on 16 vCPUs (Intel Xeon).", "Our DFT code, DD-RSH-CAM single point (12 atoms, 24 k-points): 2.3 min on 16 vCPUs (Intel Xeon).", "Our DFT code, DD-RSH-CAM's screened stand-in single point with band energies (12 atoms, 24 k-points, bands at 1 k-point): 4.4 min on 16 vCPUs (Intel Xeon).", "Our DFT code, r²SCAN single point, 2 runs (12 atoms): 14 s (24 k-points) and 29 s (120 k-points) on 4 vCPUs (Intel Xeon).", "Our DFT code, r²SCAN single point with band energies (12 atoms, 24 k-points, bands at 48 k-points): 6 s on 16 vCPUs (AMD EPYC).", "Our DFT code, r²SCAN single point with band energies, 2 runs (12 atoms): 20 s (24 k-points, bands at 8 k-points) and 31 s (81 k-points, bands at 4 k-points) on 4 vCPUs (Intel Xeon).", "Our DFT code, HSE06 single point with band energies (12 atoms, 24 k-points, bands at 1 k-point): 2.5 min on 16 vCPUs (AMD EPYC).", "Our DFT code, r²SCAN DFPT Γ-point phonons, permittivity and Born charges with their ground state (12 atoms, 48 k-points, 256-point k-mesh for the field's response in a reduced basis): 9.7 min on 16 vCPUs (AMD EPYC).", "pydefect, finite-size charge corrections, 48 runs: 2 to 4 s each on 4 vCPUs, summing to 2.0 min.", "Its runs, timed or not, include those on the perfect crystal, and the semilocal search for the defect's structures."]}}